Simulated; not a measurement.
{"formula": "MoIr5", "space_group": "P-62m", "property": "Bader charges", "method": {"name": "r²SCAN, with Bader's analysis of the density", "program": "our DFT code", "known_error": "In our tests on over 100 crystals, our DFT code's and VASP's mean charges of an element differed by 0.01 e in the median, and by about 0.3 e at most, in perchlorates, where our DFT code's match a calculation with all the electrons."}, "notes": ["Sites are numbered by element in the order of the structure's list, and are given only where an element's atoms differ by 0.05 e or more.", "A Bader charge is not an oxidation state: in a salt it's usually smaller, and in an alloy it also counts how the atoms share the space.", "Our own script averages the atoms' charges, and gives any maximum of the density on a bond between two like atoms of a non-metal or metalloid to those atoms.", "Electrons between the atoms, as in an electride, count as an atom's unless the density has a maximum there.", "The values leave out spin–orbit coupling."], "caution": "The crystal's structure or ground state is in some doubt; see the notes after the results.", "values": {"mean_charges_e": {"Mo": 1.18, "Ir": -0.24}, "charges_of_unlike_sites_e": {"Ir1": -0.28, "Ir2": -0.21}, "mean_basin_volumes_Å3": {"Mo": 11.6, "Ir": 14.9}}, "structure": {"cell": {"a": 4.766, "c": 4.378}, "sites": [["Mo", "1a", 0, 0, 0], ["Ir", "2c", "1/3", "2/3", 0], ["Ir", "3g", 0.3378, 0, 0.5]], "relaxed_in": "r²SCAN", "starting_structure": "a calculated one from the Alexandria database"}, "ground_state": {"method": "r²SCAN", "program": "our DFT code", "energy_above_hull_meV_per_atom": 38, "magnetic_order": "none"}, "notes_on_the_results": {"notes": ["The remaining notes are on the crystal's structure and ground state.", "Another structure of this formula, one from Alexandria in space group Cmmm, lies 21 meV per atom below the crystal."]}, "run_times": {"this_property": ["Our DFT code, r²SCAN single point with Bader charges (6 atoms, 11×11×11 k-mesh): 27 s on 4 vCPUs (Intel Xeon)."]}}